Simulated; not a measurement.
{"formula": "Mg14ZnGa", "space_group": "P-6m2", "property": "electric field gradients and quadrupole couplings", "method": {"name": "r²SCAN", "program": "dft", "known_error": "In our tests on 74 crystals, 83 quadrupole couplings of various elements lay typically 10% from the measured ones, and within 25% four times in five, though small ones can be far off."}, "caution": "Some of these results are doubtful; see the notes after them.", "values": {"sites": null}, "structure": {"cell": {"a": 6.25, "c": 10.077}, "sites": [["Mg", "2g", 0, 0, 0.2501], ["Mg", "3j", 0.8339, 0.1661, 0], ["Mg", "3k", 0.8337, 0.1663, 0.5], ["Mg", "6n", 0.4971, 0.5029, 0.2488], ["Zn", "1c", "1/3", "2/3", 0], ["Ga", "1d", "1/3", "2/3", 0.5]], "relaxed_in": "r²SCAN", "starting_structure": "a calculated one from the Materials Project"}, "ground_state": {"method": "r²SCAN", "program": "dft", "energy_above_hull_meV_per_atom": 36, "magnetic_order": "none"}, "notes_on_the_results": {"notes": ["The gradients are for atoms at rest. Vzz is the tensor's principal value of largest size, in 10²¹ V/m², and η its asymmetry. C_Q is the size of eQVzz/h, for ⁶⁹Ga, which has spin 3/2 and Q = +171 mb (Stone, IAEA, INDC(NDS)-0833, 2021). A site's number counts its element's sites in the structure's order. None is given as a value, since a gradient at Ga didn't settle.", "The gradient at Ga didn't settle, since its Vzz of about −0.08 changes by 0.11 on a coarser mesh of k-points.", "Vzz at other sites: Mg1 +0.02, Mg2 +0.32, Mg3 +0.44, Mg4 +0.23 (with η = 0.96, so of unsure sign), Zn −0.51. Vzz at Zn is unsure, since it changes much with the k-points.", "At another element's site that isn't called unsure, a coarser mesh of k-points may change the gradient by up to a quarter, or by 0.04 × 10²¹ V/m² where it is small."]}, "run_times": {"this_property": ["r²SCAN single point with electric field gradients (16 atoms, 700 k-points): 31 s on 16 vCPUs (Intel Xeon).", "r²SCAN single point with electric field gradients (16 atoms, 320 k-points): 34 s on 4 vCPUs (Intel Xeon).", "Together these used 11 vCPU-minutes."]}}